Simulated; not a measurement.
{"formula": "Zr3Pt3Zn2Al", "space_group": "Amm2", "property": "relaxed structure and formation energy", "method": {"name": "r²SCAN", "program": "dft", "known_error": "On alloys and other crystals with few anions or none in our tests, it missed measured formation enthalpies by 0.05 eV per atom and volumes by 1.5% on average. Its competing phases and elements may have used any of our builds. Put on one zero, their energies agreed within 0.13 meV per atom in nine of ten, but about one magnetic run in fifty ended in another state."}, "notes": ["A learned potential took the relaxation's first steps, and DFT finished it. No distortion of lower symmetry was looked for, except any that an order of spins or orbitals brings, so the crystal may be unstable against one.", "The values with spin–orbit coupling rest on a further run, with no atom moved. All the others leave it out.", "The hull is built from a list of measured and predicted phases of these elements, in the same method. Most of those were relaxed by a learned potential and then loosely by DFT, which in a few left the potential's cell as it was.", "In our tests the cohesive energies of 22 transition metals missed by 0.4 eV per atom on average, and a compound carries its elements' errors in proportion.", "The states at the Fermi level are averaged over about 0.1 eV.", "A label such as Zr1 counts that element's sites, in the structure's order.", "Our list of phases has no other structure of this formula, so none was compared."], "structure": {"cell": {"a": 3.559, "b": 12.473, "c": 7.094}, "sites": [["Zr", "2a", 0, 0, 0], ["Zr", "4d", 0, 0.2033, 0.4111], ["Pt", "2a", 0, 0, 0.6004], ["Pt", "4e", 0.5, 0.163, 0.1138], ["Zn", "4e", 0.5, 0.1336, 0.739], ["Al", "2b", 0.5, 0, 0.3521]], "relaxed_in": "r²SCAN", "before_relaxation": {"source": "a calculated one from the Open Quantum Materials Database", "space_group": "Amm2", "cell": {"a": 3.579, "b": 12.552, "c": 7.142}, "sites": [["Zr", "2a", 0, 0, 0], ["Zr", "4d", 0, 0.2028, 0.4113], ["Pt", "2a", 0, 0, 0.5995], ["Pt", "4e", 0.5, 0.1631, 0.1138], ["Zn", "4e", 0.5, 0.1336, 0.7393], ["Al", "2b", 0.5, 0, 0.3518]]}}, "values": {"formation_energy_eV_per_atom": -0.988, "energy_above_hull_meV_per_atom": 3, "cohesive_energy_eV_per_atom": 5.5, "band_gap_eV": 0.0, "states_at_fermi_level_per_eV_per_atom": 0.54, "unenhanced_sommerfeld_coefficient_mJ_per_K2_per_mol_of_atoms": 1.27, "density_g_per_cm3": 10.72, "volume_Å3_per_atom": 17.5, "magnetic_order": "none", "formation_energy_with_spin_orbit_eV_per_atom": -0.987, "band_gap_with_spin_orbit_eV": 0.0, "states_at_fermi_level_with_spin_orbit_per_eV_per_atom": 0.53, "dimensions_of_bonding": 3, "is_polar": true, "nearest_neighbours_Å": {"Pt–Al": 2.5, "Pt–Zn": 2.63, "Zr–Pt": 2.8}, "neighbours": {"Zr1": "5 Pt (4 at 2.82 and 1 at 2.83 Å), 4 Zn at 3.06 Å, 2 Al at 3.07 Å and 2 Zr at 3.56 Å", "Zr2": "5 Pt (2 at 2.80, 2 at 2.83 and 1 at 2.87 Å), 4 Zn (2 at 2.97 and 2 at 3.06 Å), 2 Al at 3.13 Å and 2 Zr at 3.56 Å", "Pt1": "2 Al at 2.50 Å, 4 Zn at 2.63 Å and 3 Zr (1 at 2.83 and 2 at 2.87 Å)", "Pt2": "1 Al at 2.64 Å, 2 Zn at 2.68 and 2.69 Å and 6 Zr (2 at 2.80, 2 at 2.82 and 2 at 2.83 Å)", "Zn": "4 Pt (2 at 2.63, 1 at 2.68 and 1 at 2.69 Å) and 6 Zr (2 at 2.97 and 4 at 3.06 Å)", "Al": "4 Pt (2 at 2.50 and 2 at 2.64 Å) and 6 Zr (2 at 3.07 and 4 at 3.13 Å)"}, "shortest_distances_of_other_pairs_Å": {"Zn–Al": 3.21, "Zn–Zn": 3.33, "Pt–Pt": 3.56, "Al–Al": 3.56}, "lowest_mixture_of_other_formulas": [{"formula": "ZrPtZn", "space_group": "Cmcm", "share_of_atoms": 0.5, "formation_energy_eV_per_atom": -0.914, "structure_is_from": "Alexandria"}, {"formula": "Zr3Pt3ZnAl2", "space_group": "Amm2", "share_of_atoms": 0.5, "formation_energy_eV_per_atom": -1.068, "structure_is_from": "OQMD"}], "energy_above_that_mixture_meV_per_atom": 3}, "notes_on_the_results": {"notes": ["The formation energy is relative to ω-Zr (lower in r²SCAN than its usual form), fcc Pt, hcp Zn and fcc Al.", "The relaxed crystal is itself among the listed phases, one from OQMD.", "No lower state came from starting with parallel or opposed spins."]}, "run_times": {"relaxation_and_ground_state": ["The learned potential PET-MAD, first guess at the structure, which DFT may not use (9 atoms): 12 s on 4 vCPUs (AMD EPYC).", "r²SCAN single point, 10 runs (9 atoms): from 15 s (210 k-points, light settings) to 35 s (576 k-points) on 4 vCPUs (AMD EPYC), summing to 3.6 min.", "r²SCAN single point, 5 runs (spin-polarised, light settings): from 12 s (9 atoms, 210 k-points) to 19 s (18 atoms, 5×5×5 k-mesh) on 16 vCPUs (AMD EPYC), summing to 81 s.", "r²SCAN relaxation (9 atoms, 256 k-points, 5 steps): 13 s on 16 vCPUs (AMD EPYC).", "r²SCAN single point with band energies (9 atoms, 288 k-points, bands at 228 k-points): 15 s on 16 vCPUs (AMD EPYC).", "r²SCAN single point with density of states (9 atoms, 128 k-points, 1,024-point k-mesh for the density of states): 14 s on 16 vCPUs (AMD EPYC).", "r²SCAN+SOC single point with density of states (9 atoms, 128 k-points, 1,024-point k-mesh for the density of states): 34 s on 16 vCPUs (AMD EPYC).", "Together these used 57 vCPU-minutes."]}}